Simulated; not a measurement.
{"material": "amorphous Si₆₄Ca₂₃Zr₁₃ oxynitride with 44% N", "family": "silicate glasses and oxynitrides", "design": {"base": "Si", "second": "Ca", "second_percent": 23, "third": "Zr", "third_percent": 13, "fourth": null, "fourth_percent": 0, "nitrogen": 44}, "nominal_atomic_percent": {"Ca": 9.38, "N": 26.05, "O": 33.15, "Si": 26.11, "Zr": 5.3}, "method": "One cell of this glass, which learned potentials quenched from the melt and DFT then relaxed. One cell's values scatter about the glass's. Springs kept the hot anions from pairing. So fast a quench leaves more disorder than a real glass has, and the composition may really crystallise or unmix. VASP then calculated the cells in r²SCAN+rVV10 at one k-point, without spin. A cell counts as relaxed if no force is over 0.15 eV/Å. A learned potential proposes how the ions follow a strain or a field, and directions in which it slides are pinned. That can leave one cell's modulus a fifth too high. The moduli are Voigt's averages, an upper bound. Neighbours are counted within 1.32 times the cation's usual distance to its three nearest anions, and their means are over the cations. The mean bond length averages each kind of bond's median. The formation energy is from the elements' crystals and molecules, whose runs had their own cutoff and k-meshes, with no correction. The electrons' responses are plain r²SCAN's. The spectrum is of independent electrons on a finer mesh, with the empty bands raised by HSE06's shift. Tauc's line is fitted where α is 30,000 to 200,000 per cm, and no gap is given where it ends well below the cells' lowest transitions. The index is at 633 nm, from ε∞ in a finite field, with that spectrum's dispersion.", "check_against_measurements": {"summary": "Against measurements on dense films and bulk glasses of oxides and oxynitrides, this method's mean error, and its root-mean-square error in a change, were: density 1% low and 5% (45 cases); Young's modulus 18% low and 21% (29 cases); index 1% high and 3% (34 cases); dielectric constant κ 3% low and 37% (76 cases); Tauc gap 13% low and 23% (31 cases, and 1 with no value). Over amorphous materials of all sorts, they were 1% high and 2% for 50 bond lengths, and 1% high and 13% for 53 coordination numbers. No formation energy or thermal conductivity was compared.", "properties": {"density": {"bar": "met", "least_change_taken_as_resolved": "12%"}, "Young's modulus": {"bar": "missed, with an error in a change of 21% (23% among films), against a bar of 11% and 64% for predicting no change", "least_change_taken_as_resolved": "26%"}, "refractive index": {"bar": "missed, with an error in a change of 4.1% among films, against a bar of 3.5% and 19% for predicting no change", "least_change_taken_as_resolved": "7%"}, "dielectric constant κ": {"bar": "missed, with an error in a change of 37% (45% among films), against a bar of 15% and 90% for predicting no change", "least_change_taken_as_resolved": "45%"}, "Tauc gap": {"bar": "missed, with an error in a change of 23%, against a bar of 9% and 39% for predicting no change", "least_change_taken_as_resolved": "26%"}, "mean bond length": {"bar": "missed, with an error in a change of 2.7% among films, against a bar of 2% and 22% for predicting no change", "least_change_taken_as_resolved": "4%"}, "mean coordination number": {"bar": "missed, with an error in a change of 13% (15% among films), against a bar of 10% and 69% for predicting no change", "least_change_taken_as_resolved": "17%"}}}, "atoms_in_the_cell": {"Ca": 9, "N": 26, "O": 34, "Si": 26, "Zr": 6}, "density_g_per_cm3": 3.413, "youngs_modulus_gpa": 126.978, "mean_coordination": 4.902, "mean_bond_length_angstrom": 2.037, "formation_energy_ev_per_atom": -2.324, "static_dielectric_constant": 12.079, "refractive_index": 1.94, "tauc_gap_ev": 3.606, "bulk_modulus_gpa": 99.901, "shear_modulus_gpa": 49.287, "electronic_dielectric_constant": 3.642, "hse06_gap_between_levels_at_gamma_ev": 3.492, "failures": [], "structure_from_the_learned_potential": {"cubic_cell_side_angstrom": 10.757, "positions_angstrom": {"Ca": [[2.868, 7.009, 1.862], [9.387, 2.501, 2.09], [2.71, 0.943, 8.516], [8.325, 10.708, 10.627], [0.825, 9.111, 6.863], [2.715, 5.113, 4.666], [7.89, 5.302, 0.907], [5.995, 8.147, 3.138], [7.902, 8.077, 6.397]], "N": [[1.653, 0.777, 6.378], [1.163, 6.385, 3.311], [1.346, 1.106, 2.152], [5.621, 4.064, 4.606], [5.746, 0.799, 10.619], [9.779, 10.542, 5.598], [1.003, 8.333, 0.251], [6.436, 4.241, 9.861], [9.817, 1.907, 6.936], [1.068, 9.036, 4.441], [3.734, 8.064, 4.317], [3.828, 2.046, 1.848], [1.094, 6.627, 6.122], [0.32, 4.393, 8.074], [3.473, 0.159, 4.286], [4.268, 1.811, 6.347], [1.11, 5.498, 0.611], [4.759, 8.829, 10.325], [9.78, 9.142, 8.977], [8.082, 3.433, 3.728], [9.611, 7.741, 4.716], [5.859, 1.444, 3.694], [5.192, 10.32, 2.135], [1.391, 6.616, 8.941], [0.783, 3.692, 2.599], [7.23, 1.716, 5.811]], "O": [[0.059, 1.812, 4.331], [1.741, 9.665, 8.852], [7.898, 0.769, 1.897], [3.371, 8.385, 7.077], [9.593, 6.814, 7.745], [5.742, 8.641, 5.977], [7.392, 7.75, 9.113], [4.758, 2.318, 8.892], [9.606, 6.707, 10.335], [6.874, 6.025, 3.066], [7.236, 8.794, 0.77], [3.124, 0.128, 0.189], [8.65, 3.148, 10.735], [9.73, 4.496, 5.82], [7.054, 9.913, 4.056], [2.092, 2.444, 10.419], [9.798, 9.836, 2.827], [4.573, 6.194, 5.959], [4.494, 6.432, 8.865], [5.557, 4.175, 7.221], [7.624, 10.345, 7.017], [6.05, 3.926, 1.833], [9.579, 5.442, 2.355], [7.361, 1.736, 8.861], [5.27, 10.736, 7.974], [3.958, 4.581, 10.536], [0.04, 0.001, 0.034], [2.987, 3.749, 7.878], [2.488, 2.624, 4.44], [4.223, 5.596, 2.878], [8.461, 3.94, 8.089], [2.601, 9.243, 2.312], [5.943, 6.527, 0.206], [7.233, 5.907, 5.848]], "Si": [[0.465, 5.252, 2.234], [2.732, 9.331, 3.944], [4.392, 3.083, 7.444], [0.118, 1.132, 5.81], [5.247, 5.426, 9.895], [5.866, 1.061, 8.974], [7.77, 3.304, 9.388], [0.414, 9.482, 9.836], [6.761, 0.199, 2.837], [10.042, 9.362, 4.359], [0.532, 6.793, 10.483], [6.776, 2.702, 4.48], [5.832, 5.131, 5.935], [4.342, 7.835, 5.84], [1.248, 2.356, 3.348], [6.334, 8.061, 10.442], [9.062, 7.643, 9.085], [9.782, 3.634, 7.189], [2.934, 1.355, 5.438], [0.393, 6.063, 7.541], [0.544, 7.247, 4.631], [4.717, 10.325, 0.458], [2.48, 1.496, 0.957], [5.648, 4.91, 3.082], [4.406, 0.898, 2.988], [8.53, 0.806, 6.414]], "Zr": [[1.854, 4.34, 9.525], [8.647, 5.242, 4.274], [5.127, 2.912, 0.423], [3.207, 7.969, 8.983], [5.851, 0.121, 5.906], [0.731, 9.886, 1.822]]}}, "structure_relaxed_by_dft": {"cubic_cell_side_angstrom": 10.74, "positions_angstrom": {"Ca": [[2.881, 7.033, 1.864], [9.386, 2.468, 2.091], [2.756, 0.896, 8.506], [8.321, 10.733, 10.577], [0.801, 9.093, 6.878], [2.669, 5.078, 4.605], [7.872, 5.267, 0.901], [5.986, 8.113, 3.128], [7.859, 8.056, 6.395]], "N": [[1.647, 0.752, 6.403], [1.153, 6.44, 3.275], [1.3, 1.143, 2.142], [5.601, 4.039, 4.585], [5.715, 0.804, 10.609], [9.751, 10.52, 5.628], [0.968, 8.325, 0.288], [6.433, 4.221, 9.852], [9.794, 1.906, 6.95], [1.053, 9.039, 4.452], [3.704, 8.015, 4.272], [3.82, 2.016, 1.872], [1.118, 6.609, 6.097], [0.314, 4.404, 8.061], [3.482, 0.135, 4.315], [4.259, 1.793, 6.355], [1.1, 5.471, 0.615], [4.746, 8.805, 10.313], [9.777, 9.15, 8.976], [8.069, 3.424, 3.71], [9.592, 7.721, 4.727], [5.87, 1.409, 3.708], [5.196, 10.286, 2.144], [1.407, 6.618, 8.933], [0.801, 3.751, 2.726], [7.212, 1.71, 5.82]], "O": [[0.066, 1.783, 4.348], [1.759, 9.631, 8.853], [7.898, 0.766, 1.886], [3.336, 8.373, 7.023], [9.606, 6.834, 7.712], [5.706, 8.625, 5.941], [7.388, 7.744, 9.054], [4.739, 2.331, 8.878], [9.59, 6.692, 10.302], [6.851, 5.999, 3.045], [7.249, 8.818, 0.715], [3.106, 0.115, 0.208], [8.675, 3.125, 10.71], [9.721, 4.485, 5.808], [7.089, 9.857, 4.039], [2.177, 2.465, 10.411], [9.76, 9.827, 2.844], [4.551, 6.171, 5.928], [4.595, 6.467, 8.772], [5.564, 4.158, 7.202], [7.585, 10.32, 7.021], [6.002, 3.888, 1.807], [9.558, 5.449, 2.344], [7.346, 1.729, 8.843], [5.239, 10.715, 7.972], [3.95, 4.66, 10.46], [0.081, 0.026, 0.046], [2.972, 3.766, 7.836], [2.49, 2.598, 4.462], [4.198, 5.572, 2.851], [8.438, 3.95, 8.079], [2.589, 9.262, 2.315], [5.971, 6.527, 0.185], [7.214, 5.894, 5.814]], "Si": [[0.463, 5.271, 2.24], [2.72, 9.311, 3.951], [4.377, 3.087, 7.424], [0.112, 1.119, 5.835], [5.288, 5.441, 9.834], [5.844, 1.064, 8.972], [7.763, 3.291, 9.38], [0.429, 9.475, 9.842], [6.771, 0.173, 2.831], [9.994, 9.349, 4.378], [0.535, 6.78, 10.478], [6.774, 2.688, 4.476], [5.811, 5.109, 5.908], [4.311, 7.804, 5.8], [1.244, 2.36, 3.371], [6.334, 8.065, 10.389], [9.06, 7.648, 9.061], [9.764, 3.636, 7.191], [2.922, 1.333, 5.458], [0.408, 6.062, 7.518], [0.545, 7.251, 4.625], [4.712, 10.299, 0.465], [2.469, 1.479, 0.971], [5.626, 4.878, 3.058], [4.412, 0.873, 3.006], [8.503, 0.806, 6.438]], "Zr": [[1.844, 4.339, 9.499], [8.644, 5.226, 4.264], [4.998, 2.935, 0.404], [3.228, 7.939, 8.93], [5.823, 0.12, 5.899], [0.713, 9.868, 1.854]]}}, "run_times": ["melt and quench on the learned potential PET-MAD-S 1.6 (with VASP's single points, to correct its pressure), 6 runs (98 to 101 atoms): 5,344 to 6,973 s each on 4 vCPUs (AMD EPYC).", "r²SCAN+rVV10 relaxation in VASP, 6 runs (98 to 101 atoms): 351 to 824 s each on 16 vCPUs (AMD EPYC, Intel Xeon).", "r²SCAN response to a field in VASP, 4 runs (98 to 101 atoms): 1,060 to 2,500 s each on 16 vCPUs (AMD EPYC, Intel Xeon).", "r²SCAN+rVV10 force constants in VASP, 4 runs (98 to 101 atoms): 576 to 639 s each on 16 vCPUs (AMD EPYC, Intel Xeon).", "r²SCAN+rVV10 elastic constants in VASP, 6 runs (98 to 101 atoms): 654 to 1,136 s each on 16 vCPUs (AMD EPYC, Intel Xeon).", "HSE06 levels in VASP, 4 runs (98 to 101 atoms): 172 to 240 s each on 16 vCPUs (AMD EPYC).", "r²SCAN optical spectrum in VASP, 4 runs (98 to 101 atoms): 541 to 774 s each on 16 vCPUs (AMD EPYC, Intel Xeon)."]}